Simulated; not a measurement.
{"formula": "ZnPtF6", "space_group": "R-3", "property": "Bader charges", "method": {"name": "r²SCAN, with Bader's analysis of the density", "program": "our DFT code", "known_error": "In our tests on over 100 crystals, our DFT code's and VASP's mean charges of an element differed by 0.01 e in the median, and by about 0.3 e at most, in perchlorates, where our DFT code's match a calculation with all the electrons."}, "notes": ["A Bader charge is not an oxidation state: in a salt it's usually smaller, and in an alloy it also counts how the atoms share the space.", "Our own script averages the atoms' charges, and gives any maximum of the density on a bond between two like atoms of a non-metal or metalloid to those atoms.", "The values leave out spin–orbit coupling.", "The remaining notes are on the crystal's structure and ground state.", "In our tests on compounds of Rh, Ir, Pd, Pt or Au with oxygen or a halogen, the gap in r²SCAN was typically 30 to 50% narrower than HSE06's, which may itself be too wide.", "With spin–orbit coupling a gap in r²SCAN is usually too narrow, so it needn't be nearer the real one than the gap without."], "values": {"mean_charges_e": {"Zn": 1.58, "Pt": 2.07, "F": -0.61}, "mean_basin_volumes_Å3": {"Zn": 8.4, "Pt": 12.1, "F": 13.0}}, "structure": {"cell": {"a": 4.971, "c": 13.79}, "sites": [["Zn", "3a", 0, 0, 0], ["Pt", "3b", 0, 0, 0.5], ["F", "18f", 0.0084, 0.3556, 0.2488]], "relaxed_in": "r²SCAN", "starting_structure": "a measured one from the Crystallography Open Database"}, "ground_state": {"method": "r²SCAN", "program": "our DFT code", "energy_above_hull_meV_per_atom": 0, "magnetic_order": "none"}, "run_times": {"this_property": ["Our DFT code, r²SCAN single point with Bader charges (8 atoms, 432 k-points): 6 s on 4 vCPUs (AMD EPYC)."]}}